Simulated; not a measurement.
{"formula": "Ag6MgF12", "space_group": "R-3", "property": "relaxed structure and formation energy", "method": {"name": "r²SCAN", "program": "dft", "known_error": "On oxides and halides in our tests, it missed measured formation enthalpies by 0.07 eV per atom and volumes by 1% on average. Its competing phases and elements may have used any of our builds. Put on one zero, their energies agreed within 0.13 meV per atom in nine of ten, but about one magnetic run in fifty ended in another state."}, "notes": ["A learned potential took the relaxation's first steps, and DFT finished it. No distortion of lower symmetry was looked for, except any that an order of spins or orbitals brings, so the crystal may be unstable against one.", "The hull is built from a list of measured and predicted phases of these elements, in the same method. Most of those were relaxed by a learned potential and then loosely by DFT, which in a few left the potential's cell as it was.", "In our tests the cohesive energies of 22 transition metals missed by 0.4 eV per atom on average, and a compound carries its elements' errors in proportion.", "The states at the Fermi level are averaged over about 0.1 eV.", "A label such as F1 counts that element's sites, in the structure's order.", "The formation energy is relative to fcc Ag, hcp Mg and F₂ molecules.", "Our list of phases has no other structure of this formula, so none was compared.", "Without a U, r²SCAN can turn an insulating oxide or halide with moments into a metal.", "r²SCAN can give a metal moments that are too large, or that the real one lacks, and can choose the wrong order."], "structure": {"cell": {"a": 10.106, "c": 9.085}, "sites": [["Ag", "18f", 0.0547, 0.2565, 0.6573], ["Mg", "3a", 0, 0, 0], ["F", "18f", 0.0199, 0.2389, 0.4095], ["F", "18f", 0.0426, 0.1836, 0.8829]], "relaxed_in": "r²SCAN", "before_relaxation": {"source": "a calculated one from the Alexandria database", "space_group": "R-3", "cell": {"a": 10.346, "c": 9.223}, "sites": [["Ag", "18f", 0.0552, 0.2577, 0.6578], ["Mg", "3a", 0, 0, 0], ["F", "18f", 0.0179, 0.2388, 0.4101], ["F", "18f", 0.0405, 0.1817, 0.8828]]}}, "values": {"formation_energy_eV_per_atom": -1.668, "energy_above_hull_meV_per_atom": 25, "cohesive_energy_eV_per_atom": 3.22, "band_gap_eV": 0.0, "states_at_fermi_level_per_eV_per_atom": 0.34, "unenhanced_sommerfeld_coefficient_mJ_per_K2_per_mol_of_atoms": 0.79, "density_g_per_cm3": 5.58, "volume_Å3_per_atom": 14.1, "magnetic_order": "ferromagnetic", "kind_of_order_is_decided_in_this_method": true, "net_moment_μB_per_formula_unit": 4.0, "dimensions_of_bonding": 3, "is_polar": false, "nearest_neighbours_Å": {"Mg–F": 1.99, "Ag–F": 2.16}, "neighbours": {"Ag": "7 F (4 at 2.16 to 2.27 and 3 at 2.58 to 2.67 Å)", "Mg": "6 F at 1.99 Å [MgF₆ octahedron, angles 86 to 94°]", "F1": "4 Ag (3 at 2.16 to 2.27 and 1 at 2.67 Å)", "F2": "1 Mg at 1.99 Å and 3 Ag (1 at 2.16, 1 at 2.58 and 1 at 2.61 Å)"}, "shortest_distances_of_other_pairs_Å": {"Ag–Ag": 3.63, "Ag–Mg": 3.67}, "lowest_mixture_of_other_formulas": [{"formula": "AgF2", "space_group": "Pbca", "share_of_atoms": 0.553, "formation_energy_eV_per_atom": -1.328, "structure_is_from": "the Materials Project"}, {"formula": "AgMgF3", "space_group": "R-3c", "share_of_atoms": 0.263, "formation_energy_eV_per_atom": -2.775, "structure_is_from": "the Materials Project"}, {"formula": "Ag3F4", "space_group": "I-42d", "share_of_atoms": 0.184, "formation_energy_eV_per_atom": -1.241, "structure_is_by_analogy": true}], "energy_above_that_mixture_meV_per_atom": 25}, "notes_on_the_results": {"notes": ["Through its 7 F, Ag shares edges with 8 Ag and 1 Mg, and corners with 2 Ag and 1 Mg. Through its 6 F, Mg shares edges with 6 Ag, and corners with 6 Ag.", "The relaxed crystal is itself among the listed phases, one from Alexandria."]}, "run_times": {"relaxation_and_ground_state": ["The learned potential PET-MAD, first guess at the structure, which DFT may not use (19 atoms): 13 s on 4 vCPUs (Intel Xeon).", "r²SCAN single point, 2 runs (19 atoms): 13 s (5×5×5 k-mesh, light settings) and 17 s (54 k-points, spin-polarised) on 4 vCPUs (AMD EPYC).", "r²SCAN single point, 16 runs (spin-polarised): from 9 s (19 atoms, 5×5×5 k-mesh, light settings) to 96 s (38 atoms, 216 k-points) on 16 vCPUs (AMD EPYC), summing to 7.2 min.", "r²SCAN relaxation, 3 runs (spin-polarised): from 24 s (19 atoms, 160 k-points, 6 steps) to 4.2 min (38 atoms, 216 k-points, 7 steps) on 16 vCPUs (AMD EPYC), summing to 8.5 min.", "r²SCAN single point with band energies, 2 runs (19 atoms, 432 k-points, spin-polarised): 25 s (bands at 22 k-points) and 42 s (bands at 172 k-points) on 16 vCPUs (AMD EPYC).", "Together these used 4.5 vCPU-hours."]}}